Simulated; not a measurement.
{"formula": "SrZn2Sb2", "space_group": "P-3m1", "property": "electron–phonon coupling and superconductivity", "method": {"name": "An attempt at harmonic phonons and their coupling to the electrons by linear response in PBEsol, with spin–orbit coupling", "program": "dft", "known_error": "In our tests on 11 heavy superconductors it gave 0.4 to 3.4 times the measured transition temperatures, and typically 0.8 times."}, "notes": ["The second relaxation and the linear response have no dispersion forces.", "The second relaxation has no spin–orbit coupling.", "It's in PBEsol since the DFT code's linear response in r²SCAN doesn't take spin–orbit coupling."], "caution": "The crystal's structure or ground state is in some doubt; see the notes after the results.", "structure": {"cell": {"a": 4.486, "c": 7.684}, "sites": [["Sr", "1a", 0, 0, 0], ["Zn", "2d", "1/3", "2/3", 0.3669], ["Sb", "2d", "1/3", "2/3", 0.729]], "relaxed_in": "r²SCAN+rVV10", "starting_structure": "a measured one from the Crystallography Open Database"}, "values": {"electron_phonon_coupling_lambda": null, "superconducting_temperature_K": null}, "ground_state": {"method": "r²SCAN+rVV10", "program": "dft", "energy_above_hull_meV_per_atom": 0, "magnetic_order": "none"}, "notes_on_the_results": {"notes": ["No value is given. In PBEsol it has an imaginary harmonic phonon, of 1.1i meV at q = (0, 0, 0.5) in the reciprocal axes of the cell that is given, which is small enough to be an error of the meshes or the functional. Over the two modes of that frequency, Sb has 43% of the atoms' mean square displacement, Zn 41% and Sr 16%. That displacement is 100% in the plane of a and b. Of the mean square motion between Sb and its nearest neighbours (Zn), nearly all is across the bonds. There were 2 runs, in which the phonons' mesh, the k-points and the Fermi surface's mesh stood for supercells of the following widths. At 13, 27 and 81 Å, a calculated phonon was imaginary, at 1.5i meV. At 13, 40 and 81 Å, a calculated phonon was imaginary, at 1.1i meV. For the linear response, the crystal was first relaxed again in PBEsol, where its volume is 1.5% smaller.", "The remaining notes are on the crystal's structure and ground state.", "Learned potentials relaxed some other structures of this formula and put them higher, and DFT didn't calculate them, so one may still be lower.", "The ground state's bands, in r²SCAN+rVV10, touch or overlap only slightly, and that functional can close a real gap."]}, "run_times": {"this_property": ["PBEsol single point, 2 runs (5 atoms): 7 s (75 k-points) and 9 s (847 k-points) on 4 vCPUs (AMD EPYC).", "PBEsol relaxation (5 atoms, 375 k-points, 5 steps): 14 s on 4 vCPUs (AMD EPYC).", "PBEsol+SOC DFPT electron–phonon coupling with its ground state, Boltzmann resistivity and Eliashberg equations, stopped early after an imaginary phonon, 2 runs (5 atoms, 18-point q-mesh): 27 min (144 k-points) and 42 min (486 k-points) on 60 vCPUs (Intel Xeon).", "Together these used 69 vCPU-hours."]}}